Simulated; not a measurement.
{"molecule": "TiF2Cl", "what": "How chlorodifluorotitanium ionises, takes up an electron and breaks into ions, in the gas", "formula": "ClF2Ti", "about": "Each species is calculated as one molecule in vacuum, in its lowest form found. Molecules are chosen to fill series, and some have never been made.", "series": ["The ions of MF2Cl, in the gas", "The ions of TiClX2, in the gas", "The ions of TiF2X, in the gas", "The ions of TiFₙCl, in the gas", "The ions of TiF₃₋ₙClₙ, in the gas", "The ions of TiF2Clₙ, in the gas", "Ions by the loss of F from MF2Cl, in the gas", "Ions by the loss of X from TiClX2, in the gas", "Ions by the loss of F from TiF2X, in the gas", "Ions by the loss of F from TiFₙCl, in the gas", "Ions by the loss of F from TiF₃₋ₙClₙ, in the gas", "Ions by the loss of F from TiF2Clₙ, in the gas", "Ions by the loss of Cl from MF2Cl, in the gas", "Ions by the loss of Cl from TiClX2, in the gas", "Ions by the loss of X from TiF2X, in the gas", "Ions by the loss of Cl from TiFₙCl, in the gas", "Ions by the loss of Cl from TiF₃₋ₙClₙ, in the gas"], "method": {"program": "PySCF 2.15.1, with density fitting. Our own code converges most of its orbitals, by direct minimisation, moves the atoms, and does some of its sums in a faster order.", "structures": "Relaxed in ωB97X-D3(BJ) and def2-TZVP (def2-SVP on C and H past 12 atoms), with core potentials beyond Kr, and with diffuse s and p functions for an anion. Differences of its forces gave the harmonic vibrations. Hirshfeld's charges and spins rest on spherical, spin-restricted Hartree–Fock atoms in their ground configurations, with fractional fillings.", "search": "A neutral's shapes, conformers and spins were searched with the learned potential OrbMol-v2, and then with DFT. Each ion was relaxed in its likely spins, first in def2-SVP, from the neutral's structure, from forms that the potential proposed and, with up to 8 atoms, from stretched and bent ones. It's the lowest form that any start reached, even if its bonds changed. Other isomers weren't searched for, and may lie lower.", "energies": "Differences of single points on those structures, with all electrons and scalar relativity (X2C), in x2c-TZVPPall with diffuse s, p and d functions (on H, x2c-TZVPall with a diffuse s). Each electronic state is the lowest found in ωB97X-D3(BJ), and the other methods start from it. Open shells are unrestricted, and so is a singlet where that was found to lower it. The main method is ωB97M-V, whose VV10 term is added after convergence, and B2GP-PLYP is a double hybrid. Each species has the spin that is lowest in ωB97M-V, unless all three other functionals put another lower. PBE0, and r²SCAN more so, tend to spread a hole or an extra electron too widely, which makes such ions too stable. An anion counts only if it holds its electron, in ωB97M-V and at its own structure, since the energy of one that doesn't depends on the basis.", "CCSD(T)": "On BHandHLYP's determinant of the same state, in x2c-QZVPPall with diffuse s to f functions (on H, x2c-TZVPPall with diffuse s and p). The empty orbitals are cut to the natural ones with fillings over about 10⁻⁴, and MP2 adds the rest. The valence is correlated, with the outer core of groups 1 to 12 and the filled d shell of groups 13 and 14. It isn't extrapolated to a complete basis.", "shared_terms": "Every method's value includes the same spin–orbit shift, from two-component X2C with Boettger's screening, in a split-valence basis, with 30% exact and 70% non-collinear Slater exchange, whose spin part is scaled where a transition metal's spin would otherwise change. In tests that scaling itself lowered a state by up to 0.14 eV (2% of an ionisation energy), and which states had it isn't recorded. The shift can also miss much of a degenerate level's lowering, which matters most in small radicals of heavy metals. Adiabatic values and thresholds are for 0 K, with the same unscaled zero-point energies. Vertical ones have none. An affinity is positive where the anion lies below the neutral.", "neutrals_whose_search_was_refined_in_PBE0-D3(BJ)_in_dft": ["TiF2Cl", "TiF2"]}, "checks_against_measurements": ["On 24 measured vertical ionisation energies of transition metals' compounds (d⁰ and d¹⁰ halides and oxides, metallocenes and two carbonyls), ωB97M-V is off by a mean of 0.22 eV (2.3%), which passes the limit of 5% that was set beforehand, as do its trends. Its mean signed error is -0.7%, and its largest is 0.64 eV. Its differences between related molecules are 32% off, and 27 of the 30 that are clearly not zero have the right sign. The other methods' mean errors are PBE0-D3(BJ) 3.5% on 24, r²SCAN-D4 4.2% on 24, B2GP-PLYP-D3(BJ) 4.2% on 24, CCSD(T) 1.6% on 16.", "On 23 measured adiabatic ionisation energies of transition metals' compounds (small oxides, carbonyls, Cp compounds and three monofluorides), ωB97M-V is off by a mean of 0.22 eV (2.9%), which passes the limit of 5% that was set beforehand, as do its trends. It had no case like this one, so this counts as unchecked.", "On 36 measured adiabatic electron affinities of transition metals' compounds (mostly oxides and carbonyls, with only two halides), ωB97M-V is off by a mean of 0.20 eV (9.8%), which passes the limit of 12% that was set beforehand, as do its trends. It had no case like this one, so this counts as unchecked.", "On 14 measured vertical detachment energies (two thirds of them of metal halides' closed-shell anions), ωB97M-V is off by a mean of 0.13 eV (2.7%), but that is too few to judge. It gave no value for 1 more. Its mean signed error is -2.0%, and its largest is 0.22 eV. Its differences between related molecules are 17% off, and 5 of the 5 that are clearly not zero have the right sign. The other methods' mean errors are PBE0-D3(BJ) 11.1% on 14, r²SCAN-D4 15.0% on 14, B2GP-PLYP-D3(BJ) 5.4% on 14, CCSD(T) 1.2% on 14.", "On 16 measured thresholds of dissociative ionisation (of halomethanes, three hydrides and three carbonyls), ωB97M-V is off by a mean of 0.25 eV (2.1%), which passes the limit of 3% that was set beforehand, as do its trends. It had no case like this one, so this counts as unchecked.", "Vertical affinities and the other thresholds have no check of their own."], "check_of_the_search": "120 of these molecules, of up to 25 atoms, were drawn at random and calculated again from other starts, with twice the search. Of 63 main-group ones, 59 kept their ionisation energies and adiabatic affinity within 0.05 eV (about 0.5% of an ionisation energy), and in 1 a value changed by over 0.2 eV or only one search found the ion. Of 57 with a transition metal, 54 kept their ionisation energies and adiabatic affinity within 0.05 eV (about 0.5% of an ionisation energy), and in none a value changed by over 0.2 eV or only one search found the ion.", "check_in_a_second_code": "Psi4 1.11 repeated ωB97M-V's single points for 56 small molecules drawn at random, from its own first guess and with no search for the electronic state. Of 99 adiabatic ionisation energies and affinities, 88 agree within 0.02 eV (about 0.2% of an ionisation energy, or 1% of an affinity), and 9 differ by over 0.1 eV. In 8 of those Psi4's total energies are the higher, as they would be if it stopped in a higher state. The median difference is 0.3 meV. ", "doubts": ["Some of these results are doubtful; see the notes after them."], "ionisation": {"vertical_ionisation_energy": {"eV": {"ωB97M-V": 9.73, "PBE0-D3(BJ)": 9.59, "r²SCAN-D4": 9.21, "B2GP-PLYP-D3(BJ)": 9.46, "CCSD(T)": 9.54}, "agreement": "They agree on its sign, and span 0.52 eV (5% of ωB97M-V's).", "of_which_eV": {"spin–orbit": 0.0}}, "adiabatic_ionisation_energy": {"eV": {"ωB97M-V": 9.39, "PBE0-D3(BJ)": 9.25, "r²SCAN-D4": 8.92, "B2GP-PLYP-D3(BJ)": 9.19, "CCSD(T)": 9.25}, "agreement": "They agree on its sign, and span 0.47 eV (5% of ωB97M-V's).", "of_which_eV": {"zero-point": 0.03, "spin–orbit": 0.0}}, "the_ion's_relaxation_from_the_neutral's_structure_in_ωB97M-V_eV": -0.36, "the_orbital_that_is_emptied_in_ωB97M-V": {"percent_on": {"Ti 3d": 76, "Ti 4s": 13, "beyond the free atoms' filled and partly filled shells": 6}, "rms_radius_Å": 1.1, "without_that_electron_it_is_a": "singlet"}}, "attachment": {"vertical_electron_affinity": {"eV": {"ωB97M-V": 1.15, "PBE0-D3(BJ)": 1.03, "r²SCAN-D4": 1.0, "B2GP-PLYP-D3(BJ)": 1.02, "CCSD(T)": 1.09}, "agreement": "They agree on its sign, and span 0.15 eV (13% of ωB97M-V's).", "of_which_eV": {"spin–orbit": 0.0}}, "adiabatic_electron_affinity": {"eV": {"ωB97M-V": 1.45, "PBE0-D3(BJ)": 1.41, "r²SCAN-D4": 1.24, "B2GP-PLYP-D3(BJ)": 1.38, "CCSD(T)": 1.33}, "agreement": "They agree on its sign, and span 0.21 eV (14% of ωB97M-V's).", "of_which_eV": {"zero-point": 0.03, "spin–orbit": 0.0}}, "anion's_vertical_detachment_energy": {"eV": {"ωB97M-V": 1.91, "PBE0-D3(BJ)": 1.91, "r²SCAN-D4": 1.74, "B2GP-PLYP-D3(BJ)": 1.85, "CCSD(T)": 1.84}, "agreement": "They agree on its sign, and span 0.17 eV (9% of ωB97M-V's).", "of_which_eV": {"spin–orbit": 0.0}}, "the_ion's_relaxation_from_the_neutral's_structure_in_ωB97M-V_eV": -0.27, "the_extra_electron's_orbital_in_the_relaxed_anion_in_ωB97M-V": {"percent_on": {"Ti 3d": 84, "Cl 3p": 7, "beyond the free atoms' filled and partly filled shells": 7}, "rms_radius_Å": 1.1, "without_that_electron_it_is_a": "doublet"}}, "breaking": {"a_threshold_is": "The least energy that an electron has to bring, for two parts at rest in their lowest forms. An ion can appear later than that, since no barrier or rate of breaking is calculated, and attachment happens only at the molecule's resonances, which aren't calculated either. A negative threshold means that the step gives out energy. To break a bond into neutrals or an ion pair, an electron usually has to excite the molecule first, which can take several eV more than the energy given. Only the breaks that are listed were calculated, and another, such as one within a ligand or the loss of H2 or HX, may need less.", "breaks": [{"parts": [{"species": "TiFCl", "name": "chlorofluorotitanium", "spins": {"TiFCl": "triplet", "TiFCl⁺": "doublet", "TiFCl⁻": "doublet"}, "in_ωB97M-V_eV": {"adiabatic ionisation energy": 7.97, "adiabatic electron affinity": 1.23}}, {"species": "F", "name": "fluorine atom", "spins": {"F": "doublet", "F⁺": "triplet", "F⁻": "singlet"}, "in_ωB97M-V_eV": {"adiabatic ionisation energy": 17.43, "adiabatic electron affinity": 3.34}}], "thresholds": [{"bond dissociation energy at 0 K": "TiF2Cl → TiFCl + F", "eV": {"ωB97M-V": 6.17, "PBE0-D3(BJ)": 6.12, "r²SCAN-D4": 6.39, "B2GP-PLYP-D3(BJ)": 6.22, "CCSD(T)": 6.38}, "agreement": "They agree on its sign, and span 0.27 eV (4% of ωB97M-V's).", "of_which_eV": {"zero-point": -0.07, "spin–orbit": 0.0}}, {"dissociative ionisation": "e⁻ + TiF2Cl → TiFCl⁺ + F + 2 e⁻", "eV": {"ωB97M-V": 14.15, "PBE0-D3(BJ)": 14.07, "r²SCAN-D4": 14.27, "B2GP-PLYP-D3(BJ)": 14.2, "CCSD(T)": 14.36}, "agreement": "They agree on its sign, and span 0.29 eV (2% of ωB97M-V's).", "of_which_eV": {"zero-point": -0.05, "spin–orbit": 0.0}, "dissociation_energy_of_TiF2Cl⁺_into_these_in_ωB97M-V_eV": 4.75}, {"dissociative ionisation": "e⁻ + TiF2Cl → TiFCl + F⁺ + 2 e⁻", "eV": {"ωB97M-V": 23.6, "PBE0-D3(BJ)": 23.55, "r²SCAN-D4": 23.91, "B2GP-PLYP-D3(BJ)": 23.59, "CCSD(T)": 23.71}, "agreement": "They agree on its sign, and span 0.36 eV (2% of ωB97M-V's).", "of_which_eV": {"zero-point": -0.07, "spin–orbit": 0.0}, "dissociation_energy_of_TiF2Cl⁺_into_these_in_ωB97M-V_eV": 14.21}, {"dissociative attachment": "e⁻ + TiF2Cl → TiFCl⁻ + F", "eV": {"ωB97M-V": 4.94, "PBE0-D3(BJ)": 5.11, "r²SCAN-D4": 5.38, "B2GP-PLYP-D3(BJ)": 5.14, "CCSD(T)": 5.15}, "agreement": "They agree on its sign, and span 0.44 eV (9% of ωB97M-V's).", "of_which_eV": {"zero-point": -0.08, "spin–orbit": 0.0}, "dissociation_energy_of_TiF2Cl⁻_into_these_in_ωB97M-V_eV": 6.4}, {"dissociative attachment": "e⁻ + TiF2Cl → TiFCl + F⁻", "eV": {"ωB97M-V": 2.84, "PBE0-D3(BJ)": 2.9, "r²SCAN-D4": 3.1, "B2GP-PLYP-D3(BJ)": 2.86, "CCSD(T)": 3.04}, "agreement": "They agree on its sign, and span 0.26 eV (9% of ωB97M-V's).", "of_which_eV": {"zero-point": -0.07, "spin–orbit": 0.0}, "dissociation_energy_of_TiF2Cl⁻_into_these_in_ωB97M-V_eV": 4.29}, {"ion pair": "e⁻ + TiF2Cl → TiFCl⁺ + F⁻ + e⁻", "eV": {"ωB97M-V": 10.81, "PBE0-D3(BJ)": 10.85, "r²SCAN-D4": 10.98, "B2GP-PLYP-D3(BJ)": 10.85, "CCSD(T)": 11.01}, "agreement": "They agree on its sign, and span 0.20 eV (2% of ωB97M-V's).", "of_which_eV": {"zero-point": -0.05, "spin–orbit": 0.0}}]}, {"parts": [{"species": "TiF2", "name": "titanium difluoride", "spins": {"TiF2": "triplet", "TiF2⁺": "doublet", "TiF2⁻": "doublet"}, "in_ωB97M-V_eV": {"adiabatic ionisation energy": 7.85, "adiabatic electron affinity": 1.07}}, {"species": "Cl", "name": "chlorine atom", "spins": {"Cl": "doublet", "Cl⁺": "triplet", "Cl⁻": "singlet"}, "in_ωB97M-V_eV": {"adiabatic ionisation energy": 12.99, "adiabatic electron affinity": 3.59}}], "thresholds": [{"bond dissociation energy at 0 K": "TiF2Cl → TiF2 + Cl", "eV": {"ωB97M-V": 4.75, "PBE0-D3(BJ)": 4.75, "r²SCAN-D4": 4.92, "B2GP-PLYP-D3(BJ)": 4.76, "CCSD(T)": 4.88}, "agreement": "They agree on its sign, and span 0.17 eV (4% of ωB97M-V's).", "of_which_eV": {"zero-point": -0.05, "spin–orbit": -0.04}}, {"dissociative ionisation": "e⁻ + TiF2Cl → TiF2⁺ + Cl + 2 e⁻", "eV": {"ωB97M-V": 12.6, "PBE0-D3(BJ)": 12.65, "r²SCAN-D4": 12.79, "B2GP-PLYP-D3(BJ)": 12.65, "CCSD(T)": 12.76}, "agreement": "They agree on its sign, and span 0.19 eV (2% of ωB97M-V's).", "of_which_eV": {"zero-point": -0.03, "spin–orbit": -0.04}, "dissociation_energy_of_TiF2Cl⁺_into_these_in_ωB97M-V_eV": 3.21}, {"dissociative ionisation": "e⁻ + TiF2Cl → TiF2 + Cl⁺ + 2 e⁻", "eV": {"ωB97M-V": 17.74, "PBE0-D3(BJ)": 17.73, "r²SCAN-D4": 17.95, "B2GP-PLYP-D3(BJ)": 17.65, "CCSD(T)": 17.78}, "agreement": "They agree on its sign, and span 0.30 eV (2% of ωB97M-V's).", "of_which_eV": {"zero-point": -0.05, "spin–orbit": -0.01}, "dissociation_energy_of_TiF2Cl⁺_into_these_in_ωB97M-V_eV": 8.35}, {"dissociative attachment": "e⁻ + TiF2Cl → TiF2⁻ + Cl", "eV": {"ωB97M-V": 3.68, "PBE0-D3(BJ)": 3.91, "r²SCAN-D4": 4.09, "B2GP-PLYP-D3(BJ)": 3.78, "CCSD(T)": 3.78}, "agreement": "They agree on its sign, and span 0.41 eV (11% of ωB97M-V's).", "of_which_eV": {"zero-point": -0.07, "spin–orbit": -0.04}, "dissociation_energy_of_TiF2Cl⁻_into_these_in_ωB97M-V_eV": 5.13}, {"dissociative attachment": "e⁻ + TiF2Cl → TiF2 + Cl⁻", "eV": {"ωB97M-V": 1.17, "PBE0-D3(BJ)": 1.23, "r²SCAN-D4": 1.35, "B2GP-PLYP-D3(BJ)": 1.25, "CCSD(T)": 1.36}, "agreement": "They agree on its sign, and span 0.19 eV (16% of ωB97M-V's).", "of_which_eV": {"zero-point": -0.05, "spin–orbit": 0.0}, "dissociation_energy_of_TiF2Cl⁻_into_these_in_ωB97M-V_eV": 2.62}, {"ion pair": "e⁻ + TiF2Cl → TiF2⁺ + Cl⁻ + e⁻", "eV": {"ωB97M-V": 9.01, "PBE0-D3(BJ)": 9.13, "r²SCAN-D4": 9.22, "B2GP-PLYP-D3(BJ)": 9.14, "CCSD(T)": 9.24}, "agreement": "They agree on its sign, and span 0.23 eV (3% of ωB97M-V's).", "of_which_eV": {"zero-point": -0.03, "spin–orbit": 0.0}}]}], "notes": ["In ωB97M-V the lowest dissociative ionisation here is e⁻ + TiF2Cl → TiF2⁺ + Cl + 2 e⁻, at 12.60 eV. It's the lowest in the other methods too.", "In ωB97M-V the lowest dissociative attachment here is e⁻ + TiF2Cl → TiF2 + Cl⁻, at 1.17 eV. It's the lowest in the other methods too."]}, "structures": [{"species": "TiF2Cl", "spin": "doublet", "⟨S²⟩_in_ωB97M-V": 0.75, "in_ωB97X-D3(BJ)": {"parts": [{"part": "Ti", "count": 1, "Hirshfeld_charge_e": 0.69, "Hirshfeld_spin": 0.99}, {"part": "F", "count": 2, "distances_Å": {"Ti–F": 1.77}, "Hirshfeld_charge_e": -0.25, "Hirshfeld_spin": 0.0}, {"part": "Cl", "count": 1, "distances_Å": {"Ti–Cl": 2.211}, "Hirshfeld_charge_e": -0.19, "Hirshfeld_spin": 0.01}], "angles_degrees": {"Cl–Ti–F": [119, 120], "F–Ti–F": [121]}, "zero_point_energy_eV": 0.145, "harmonic_wavenumbers_cm⁻¹": "107 131 174 448 716 768", "atoms_Å": "Ti 0.000 0.000 0.000; F 0.344 1.057 -1.377; F 1.227 -0.324 1.233; Cl -1.994 -0.936 0.186"}}, {"species": "TiF2Cl⁺", "spin": "singlet", "spins_relaxed": ["singlet", "triplet"], "starts_relaxed": {"by the learned potential": 24, "by DFT": 9}, "in_ωB97X-D3(BJ)": {"parts": [{"part": "Ti", "count": 1, "Hirshfeld_charge_e": 1.12}, {"part": "F", "count": 2, "distances_Å": {"Ti–F": 1.694}, "Hirshfeld_charge_e": -0.11}, {"part": "Cl", "count": 1, "distances_Å": {"Ti–Cl": 2.092}, "Hirshfeld_charge_e": 0.09}], "angles_degrees": {"Cl–Ti–F": [113], "F–Ti–F": [114]}, "zero_point_energy_eV": 0.175, "harmonic_wavenumbers_cm⁻¹": "124 171 206 569 852 900", "atoms_Å": "Ti 0.000 0.000 0.000; F 0.265 1.268 -1.092; F 1.183 -0.126 1.206; Cl -0.428 -1.821 -0.936"}}, {"species": "TiF2Cl⁻", "spin": "triplet", "⟨S²⟩_in_ωB97M-V": 2.0, "spins_relaxed": ["singlet", "triplet"], "electronic_energies_of_other_low_spins_over_this_one_eV": {"singlet": {"ωB97M-V": 0.11, "PBE0-D3(BJ)": 0.2, "r²SCAN-D4": 0.09, "B2GP-PLYP-D3(BJ)": 0.21, "note": "This is a mixture of spins (⟨S²⟩ is 0.55 in ωB97M-V), so the pure singlet's gap may differ much."}}, "starts_relaxed": {"by the learned potential": 40, "by DFT": 16}, "in_ωB97X-D3(BJ)": {"parts": [{"part": "Ti", "count": 1, "Hirshfeld_charge_e": 0.19, "Hirshfeld_spin": 1.9}, {"part": "F", "count": 2, "distances_Å": {"Ti–F": 1.871}, "Hirshfeld_charge_e": -0.37, "Hirshfeld_spin": 0.02}, {"part": "Cl", "count": 1, "distances_Å": {"Ti–Cl": 2.389}, "Hirshfeld_charge_e": -0.44, "Hirshfeld_spin": 0.07}], "angles_degrees": {"Cl–Ti–F": [115], "F–Ti–F": [129]}, "zero_point_energy_eV": 0.113, "harmonic_wavenumbers_cm⁻¹": "92 112 144 329 545 599", "atoms_Å": "Ti 0.000 0.000 0.000; F 0.281 0.939 -1.594; F 1.240 -0.560 1.284; Cl -2.272 -0.588 0.450"}}], "notes_on_the_results": {"doubts": ["CCSD(T) is unsure, since its triples move it by 0.72 eV for the vertical ionisation energy (and over 0.6 eV for the adiabatic ionisation energy).", "The singlet of TiF2Cl⁻ lies too close to its triplet to be sure of its spin.", "In PBE0-D3(BJ) and r²SCAN-D4, TiFCl⁺ slid away from the electronic state that it started in.", "The methods disagree on the spin of TiFCl⁻: the quartet is lower in PBE0-D3(BJ) and r²SCAN-D4, by up to 0.04 eV. The relaxed TiFCl⁻ is taken as the doublet in every method.", "In the reference determinant of B2GP-PLYP-D3(BJ), TiFCl⁻ is a mixture of spins (⟨S²⟩ is 0.93, against 0.75 for a pure doublet), which makes B2GP-PLYP-D3(BJ) less sure.", "In the reference determinant of CCSD(T), TiF2Cl⁻ at the neutral's structure is a mixture of spins (⟨S²⟩ is 0.65, against 0.00 for a pure singlet), which makes CCSD(T) less sure."]}, "run_times": ["ωB97X-D3(BJ) relaxations of a neutral species, with its vibrations, and its single points in four functionals and with spin–orbit coupling, and its ions at that structure, its Hartree–Fock orbitals and its dipole in small fields, in PySCF, 5 runs (1 to 4 atoms): 14 to 575 s each on 4 vCPUs (AMD EPYC, Intel Xeon).", "CCSD(T) in a quadruple-zeta basis, in PySCF, 6 runs (4 atoms): 71 to 563 s each on 16 vCPUs (AMD EPYC).", "search over the ions' shapes, conformers and spins, with the learned potential OrbMol-v2, 3 runs (3 to 4 atoms): 17 to 24 s each on 4 vCPUs (AMD EPYC, Intel Xeon).", "ωB97X-D3(BJ) relaxations of a cation, with its vibrations, and its single points in four functionals and with spin–orbit coupling, in PySCF, 5 runs (1 to 4 atoms): 10 to 483 s each on 4 vCPUs (AMD EPYC, Intel Xeon).", "ωB97X-D3(BJ) relaxations of an anion, with its vibrations, and its single points in four functionals and with spin–orbit coupling, in PySCF, 5 runs (1 to 4 atoms): 13 to 1,034 s each on 4 vCPUs (AMD EPYC).", "search over shapes, conformers and spins, with the learned potential OrbMol-v2 (3 atoms): 14 s on 4 vCPUs (AMD EPYC).", "CCSD(T) in a quadruple-zeta basis, in PySCF, 6 runs (3 atoms): 71 to 552 s each on 8 vCPUs (AMD EPYC, Intel Xeon).", "CCSD(T) in a quadruple-zeta basis, in PySCF, 6 runs (1 atoms): 6 to 10 s each on 4 vCPUs (AMD EPYC).", "a repeat of two charges' ωB97M-V single points, for the orbital between them, in PySCF (4 atoms): 80 s on 4 vCPUs (Intel Xeon)."]}